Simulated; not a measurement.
{"formula": "SrRhAl4", "space_group": "Pmma", "property": "relaxed structure and formation energy", "method": {"name": "r²SCAN", "program": "dft", "known_error": "On alloys and other crystals with few anions or none in our tests, it missed measured formation enthalpies by 0.05 eV per atom and volumes by 1.5% on average. Its competing phases and elements may have used one too. Put on one zero, their energies agreed within 0.13 meV per atom in nine of ten, but about one magnetic run in fifty ended in another state."}, "notes": ["A learned potential took the relaxation's first steps, and DFT finished it. No distortion of lower symmetry was looked for, except any that an order of spins or orbitals brings, so the crystal may be unstable against one.", "The hull is built from a list of measured and predicted phases of these elements, in the same method. Most of those were relaxed by a learned potential and then loosely by DFT, which in a few left the potential's cell as it was.", "In our tests the cohesive energies of 22 transition metals missed by 0.4 eV per atom on average, and a compound carries its elements' errors in proportion.", "The states at the Fermi level are averaged over about 0.1 eV.", "A label such as Al1 counts that element's sites, in the structure's order.", "The formation energy is relative to fcc Sr (ferromagnetic in r²SCAN, unlike the real metal; the moments lower it by about 8 meV per atom), fcc Rh and fcc Al.", "Our list of phases has no other structure of this formula, so none was compared."], "structure": {"cell": {"a": 7.926, "b": 4.102, "c": 7.301}, "sites": [["Sr", "2e", 0.25, 0, 0.3946], ["Rh", "2e", 0.25, 0, 0.8238], ["Al", "2a", 0, 0, 0], ["Al", "2f", 0.25, 0.5, 0.0512], ["Al", "4j", 0.0676, 0.5, 0.7237]], "relaxed_in": "r²SCAN", "before_relaxation": {"source": "a calculated one, made by putting other elements into a structure from the Materials Project or the Crystallography Open Database and relaxing it with the learned potential PET-OMat", "space_group": "Pmma", "cell": {"a": 7.891, "b": 4.156, "c": 7.281}, "sites": [["Sr", "2e", 0.25, 0, 0.3902], ["Rh", "2e", 0.25, 0, 0.8187], ["Al", "2a", 0, 0, 0], ["Al", "2f", 0.25, 0.5, 0.0477], ["Al", "4j", 0.0667, 0.5, 0.7148]]}}, "values": {"formation_energy_eV_per_atom": -0.605, "energy_above_hull_meV_per_atom": 3, "cohesive_energy_eV_per_atom": 4.21, "band_gap_eV": 0.0, "states_at_fermi_level_per_eV_per_atom": 0.27, "unenhanced_sommerfeld_coefficient_mJ_per_K2_per_mol_of_atoms": 0.65, "density_g_per_cm3": 4.18, "volume_Å3_per_atom": 19.78, "magnetic_order": "none", "dimensions_of_bonding": 3, "is_polar": false, "nearest_neighbours_Å": {"Rh–Al": 2.36, "Sr–Rh": 3.13}, "neighbours": {"Sr": "1 Rh at 3.13 Å and 12 Al at 3.24 to 3.50 Å", "Rh": "8 Al (2 at 2.36, 4 at 2.61 and 2 at 2.64 Å) and 1 Sr at 3.13 Å", "Al1": "2 Rh at 2.36 Å (180° apart), 8 Al (4 at 2.88 and 4 at 2.93 Å) and 2 Sr at 3.50 Å", "Al2": "2 Rh at 2.64 Å, 8 Al (2 at 2.79, 4 at 2.88 and 2 at 3.01 Å) and 2 Sr at 3.24 Å [distorted cuboctahedron]", "Al3": "2 Rh at 2.61 Å, 5 Al at 2.79 to 3.01 Å and 4 Sr (2 at 3.36 and 2 at 3.47 Å) [1 more Al at 3.44 Å]"}, "lowest_mixture_of_other_formulas": [{"formula": "Sr3Rh4Al12", "space_group": "P6_3/mmc", "share_of_atoms": 0.528, "formation_energy_eV_per_atom": -0.692, "structure_is_by_analogy": true}, {"formula": "SrRh2Al8", "space_group": "Pbam", "share_of_atoms": 0.306, "formation_energy_eV_per_atom": -0.63, "structure_is_by_analogy": true}, {"formula": "SrAl2", "space_group": "Imma", "share_of_atoms": 0.167, "formation_energy_eV_per_atom": -0.3, "structure_is_from": "the Materials Project"}], "energy_above_that_mixture_meV_per_atom": 3}, "notes_on_the_results": {"notes": ["The relaxed crystal is itself among the listed phases, one from OQMD.", "No moments survive from a start with parallel spins."]}, "run_times": {"relaxation_and_ground_state": ["The learned potential PET-MAD, first guess at the structure, which DFT may not use (12 atoms): 14 s on 4 vCPUs (AMD EPYC).", "r²SCAN single point, 4 runs (12 atoms): from 11 s (144 k-points, light settings) to 23 s (360 k-points) on 4 vCPUs (AMD EPYC), summing to 65 s.", "r²SCAN relaxation, 2 runs (12 atoms): 12 s (360 k-points, 4 steps) and 14 s (168 k-points, 6 steps) on 16 vCPUs (AMD EPYC).", "r²SCAN single point with band energies (12 atoms, 192 k-points, bands at 184 k-points): 14 s on 16 vCPUs (AMD EPYC).", "Together these used 16 vCPU-minutes."]}}